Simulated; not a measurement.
{"formula": "YZnF5", "space_group": "C2/c", "property": "relaxed structure and formation energy", "method": {"name": "r²SCAN", "program": "dft", "known_error": "On oxides and halides in our tests, it missed measured formation enthalpies by 0.07 eV per atom and volumes by 1% on average. Its competing phases and elements may have used any of our builds. Put on one zero, their energies agreed within 0.13 meV per atom in nine of ten, but about one magnetic run in fifty ended in another state."}, "notes": ["A learned potential took the relaxation's first steps, and DFT finished it. No distortion of lower symmetry was looked for, except any that an order of spins or orbitals brings, so the crystal may be unstable against one.", "The hull is built from a list of measured and predicted phases of these elements, in the same method. Most of those were relaxed by a learned potential and then loosely by DFT, which in a few left the potential's cell as it was.", "In our tests the cohesive energies of 22 transition metals missed by 0.4 eV per atom on average, and a compound carries its elements' errors in proportion.", "A label such as F1 counts that element's sites, in the structure's order.", "The formation energy is relative to hcp Y (ferromagnetic in r²SCAN, unlike the real metal; the moments lower that metal by about 40 meV per Y atom), hcp Zn and F₂ molecules.", "Our list of phases has no other structure of this formula, so none was compared.", "The gap of a halide in r²SCAN is typically 25 to 35% too narrow, by our tests."], "values": {"formation_energy_eV_per_atom": -3.609, "energy_above_hull_meV_per_atom": 65, "cohesive_energy_eV_per_atom": 5.04, "band_gap_eV": 5.92, "gap_is_direct": true, "least_direct_gap_eV": 5.92, "density_g_per_cm3": 4.08, "volume_Å3_per_atom": 14.51, "magnetic_order": "none", "dimensions_of_bonding": 3, "is_polar": false, "nearest_neighbours_Å": {"Zn–F": 1.96, "Y–F": 2.13}, "neighbours": {"Y": "7 F at 2.13 to 2.35 Å [distorted YF₇ pentagonal bipyramid]", "Zn": "6 F (2 at 1.96, 2 at 2.01 and 2 at 2.11 Å) [ZnF₆ octahedron, angles 78 to 102°]", "F1": "2 Zn at 2.01 Å (138° apart) and 1 Y at 2.24 Å", "F2": "1 Zn at 2.11 Å and 2 Y at 2.25 and 2.35 Å", "F3": "1 Zn at 1.96 Å and 1 Y at 2.13 Å"}, "shortest_distances_of_other_pairs_Å": {"Y–Zn": 3.5, "Zn–Zn": 3.75, "Y–Y": 3.82}, "lowest_mixture_of_other_formulas": [{"formula": "YF3", "space_group": "Pnma", "share_of_atoms": 0.571, "formation_energy_eV_per_atom": -4.486, "structure_is_from": "the Materials Project"}, {"formula": "ZnF2", "space_group": "P4_2/mnm", "share_of_atoms": 0.429, "formation_energy_eV_per_atom": -2.591, "structure_is_from": "the Materials Project"}], "energy_above_that_mixture_meV_per_atom": 65}, "structure": {"cell": {"a": 8.953, "b": 6.641, "c": 7.505, "beta": 114.47}, "sites": [["Y", "4e", 0, 0.4451, 0.25], ["Zn", "4a", 0, 0, 0], ["F", "4e", 0, 0.1073, 0.25], ["F", "8f", 0.0108, 0.3134, 0.9648], ["F", "8f", 0.2391, 0.0275, 0.6247]], "relaxed_in": "r²SCAN", "before_relaxation": {"source": "a calculated one from the Alexandria database", "space_group": "C2/c", "cell": {"a": 9.064, "b": 6.759, "c": 7.61, "beta": 114.4}, "sites": [["Y", "4e", 0, 0.4465, 0.25], ["Zn", "4a", 0, 0, 0], ["F", "4e", 0, 0.1112, 0.25], ["F", "8f", 0.0101, 0.3148, 0.9646], ["F", "8f", 0.2399, 0.0264, 0.625]]}}, "notes_on_the_results": {"notes": ["Through its 7 F, Y shares edges with 2 Y and 2 Zn, and corners with 4 Zn. Through its 6 F, Zn shares edges with 2 Y, and corners with 4 Y and 2 Zn (Zn–F–Zn 138°).", "No moments survive from a start with parallel spins.", "The band gap is direct, at Γ. The valence bands are as high at the zone-boundary point k = (1, 0, 0), to within 0.01 eV. Here k is in the reciprocal axes of the conventional cell."]}, "run_times": {"relaxation_and_ground_state": ["The learned potential PET-MAD, first guess at the structure, which DFT may not use (14 atoms): 13 s on 4 vCPUs (AMD EPYC).", "r²SCAN single point (14 atoms, 48 k-points, spin-polarised): 10 s on 4 vCPUs (AMD EPYC).", "r²SCAN single point (14 atoms, 243 k-points): 8 s on 16 vCPUs (AMD EPYC).", "r²SCAN relaxation (14 atoms, 48 k-points, 6 steps): 10 s on 16 vCPUs (AMD EPYC).", "r²SCAN single point with band energies (14 atoms, 48 k-points, bands at 108 k-points): 7 s on 16 vCPUs (AMD EPYC).", "r²SCAN single point with band energies (14 atoms, 48 k-points, bands at 10 k-points): 8 s on 4 vCPUs (AMD EPYC).", "Together these used 8.7 vCPU-minutes."]}}